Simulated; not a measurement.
{"formula": "K2CuCl3", "space_group": "Pnma", "property": "orbital make-up of the electronic states", "method": {"name": "r²SCAN+rVV10, with Löwdin's projections of the states", "program": "our DFT code", "known_error": "In our tests on 61 crystals, our DFT code and VASP agreed within 0.05 eV on a centre and 1 point on a share nine times in ten, but another choice of orbitals often changes a share by 10 to 60% of itself, and typically moves a centre by 0.1 eV, or by 0.3 for an early metal's d and 0.7 for a metal's p."}, "notes": ["Our DFT code projects the states on free atoms' orbitals, made orthogonal by Löwdin's method, and our own script averages over energy, so counts and shares are approximate.", "A shell's centre is the mean energy of the middle 80% of its filled states, over all its element's atoms, and its marks are the means around their 10% and 90% points. Its count includes its share of the bonds, so a formally empty shell has one too.", "Energies are from the valence-band top, and states are counted down to −12 eV, or −17 for K 3p and Cl 3p. A shell may have gaps between its marks, so its centre is a mean and needn't be a level. Weight in a distant band can pull a mark far out, and the centre too.", "The shares of the highest filled and the lowest empty state are means over any states that are degenerate with them. Those within 0.3 eV can differ, since a flatter band nearby can outweigh that state.", "The remaining notes are on the crystal's structure and ground state.", "r²SCAN+rVV10 puts Cu's and Ag's filled d levels too high, so such a compound's gap is typically 1 to 2 eV too narrow, and can close."], "caution": "Some of these results are doubtful; see the notes after them.", "structure": {"cell": {"a": 11.866, "b": 4.058, "c": 12.431}, "sites": [["K", "4c", 0.0133, 0.25, 0.1746], ["K", "4c", 0.174, 0.25, 0.5189], ["Cu", "4c", 0.2546, 0.25, 0.8014], ["Cl", "4c", 0.1346, 0.25, 0.9484], ["Cl", "4c", 0.2769, 0.25, 0.2107], ["Cl", "4c", 0.4405, 0.25, 0.8604]], "relaxed_in": "r²SCAN+rVV10", "starting_structure": "a calculated one from the Materials Project"}, "values": {"filled_shells": {"K 3p": {"electrons_per_atom": 6.0, "centre_eV": -13.48, "lower_mark_eV": -13.6, "upper_mark_eV": -13.3}, "Cu 3d": {"electrons_per_atom": 9.9, "centre_eV": -0.59, "lower_mark_eV": -2.7, "upper_mark_eV": -0.1}, "Cl 3p": {"electrons_per_atom": 5.7, "centre_eV": -3.7, "lower_mark_eV": -4.8, "upper_mark_eV": -2.2}}, "shares_within_0.3_eV_of_the_valence_band_top_percent": {"Cu 3d": 81, "Cl 3p": 17, "the rest": 2}, "shares_within_0.3_eV_of_the_conduction_band_bottom_percent": {"Cl 3p": 6, "Cu 3d": 1, "the rest": 94}, "shares_of_the_highest_filled_state_percent": {"Cu 3d": 77, "Cl 3p": 21, "the rest": 3}, "shares_of_the_lowest_empty_state_percent": {"Cl 3p": 3, "Cu 3d": 1, "the rest": 96}}, "ground_state": {"method": "r²SCAN+rVV10", "program": "our DFT code", "energy_above_hull_meV_per_atom": 0, "magnetic_order": "none"}, "notes_on_the_results": {"notes": ["The highest energy at which K 3p holds most of the states is −13.22 eV, and the next band begins 7.55 eV above that.", "The rest of the states lies in shells that aren't named, such as most elements' outer s, or in no orbital, as between the atoms. At the conduction-band bottom it is so large that the named shells are a poor description. Most metals' empty p shells aren't projected on, so their neighbours' counts and shares take in part of that weight."]}, "run_times": {"this_property": ["Our DFT code, r²SCAN+rVV10 single point with density of states (24 atoms, 54 k-points, 350-point k-mesh for the density of states): 51 s on 16 vCPUs (AMD EPYC)."]}}